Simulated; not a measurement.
{"formula": "Sr3MgH8", "space_group": "P6_3mc", "property": "electric field gradients and quadrupole couplings", "method": {"name": "r²SCAN", "program": "dft", "known_error": "In our tests on 74 crystals, 83 quadrupole couplings of various elements lay typically 10% from the measured ones, and within 25% four times in five, though small ones can be far off."}, "notes": ["The gradients are for atoms at rest. Vzz is the tensor's principal value of largest size. A coupling is the size of eQVzz/h, for the isotope's tabulated quadrupole moment Q (Stone, IAEA, INDC(NDS)-0833, 2021). A site's number counts its element's sites in the structure's order.", "Our tests had no ²H.", "The remaining notes are on the crystal's structure and ground state.", "The gap in r²SCAN is typically 20 to 30% too narrow, by our tests."], "caution": "Some of these results are doubtful; see the notes after them.", "structure": {"cell": {"a": 7.749, "c": 5.892}, "sites": [["Sr", "6c", 0.1716, 0.8284, 0], ["Mg", "2b", "1/3", "2/3", 0.4972], ["H", "2a", 0, 0, 0.2841], ["H", "2b", "1/3", "2/3", 0.8429], ["H", "6c", 0.1821, 0.8179, 0.5849], ["H", "6c", 0.4537, 0.5463, 0.2771]], "relaxed_in": "r²SCAN", "starting_structure": "a calculated one from the Alexandria database"}, "values": {"sites": {"Sr": {"Vzz_1e21_V_per_m2": 2.93, "asymmetry": 0.97, "isotope": "87Sr", "quadrupole_coupling_size_MHz": 21.6, "highest_NQR_line_MHz": 3.31}, "Mg": {"Vzz_1e21_V_per_m2": -0.5, "asymmetry": 0.0, "Vzz_axis": "along c (towards a neighbouring H)", "isotope": "25Mg", "quadrupole_coupling_size_MHz": 2.39, "highest_NQR_line_MHz": 0.717}, "H1": {"Vzz_1e21_V_per_m2": -0.054, "asymmetry": 0.0, "isotope": "2H", "quadrupole_coupling_size_MHz": 0.0037, "highest_NQR_line_MHz": 0.0028}, "H2": {"Vzz_1e21_V_per_m2": 0.074, "asymmetry": 0.0, "isotope": "2H", "quadrupole_coupling_size_MHz": 0.0051, "highest_NQR_line_MHz": 0.0038}, "H3": {"Vzz_1e21_V_per_m2": 0.085, "asymmetry": 0.83, "isotope": "2H", "quadrupole_coupling_size_MHz": 0.0059, "highest_NQR_line_MHz": 0.0056}, "H4": {"Vzz_1e21_V_per_m2": 0.092, "asymmetry": 0.83, "isotope": "2H", "quadrupole_coupling_size_MHz": 0.0063, "highest_NQR_line_MHz": 0.0061}}}, "ground_state": {"method": "r²SCAN", "program": "dft", "energy_above_hull_meV_per_atom": 28, "magnetic_order": "none"}, "notes_on_the_results": {"notes": ["Where the asymmetry is near 1, Vzz's sign and axis say little."]}, "run_times": {"this_property": ["r²SCAN single point with electric field gradients (24 atoms, 175 k-points): 22 s on 4 vCPUs (Intel Xeon)."]}}